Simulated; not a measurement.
{"formula": "Y3Ir4Sn4", "space_group": "Immm", "property": "relaxed structure and formation energy", "method": {"name": "r²SCAN", "program": "our DFT code", "known_error": "On alloys and other crystals with few anions or none in our tests, it missed measured formation enthalpies by 0.05 eV per atom and volumes by 1.5% on average. Its competing phases and elements may have used any of our builds. Put on one zero, their energies agreed within 0.13 meV per atom in nine of ten, but about one magnetic run in fifty ended in another state."}, "notes": ["The values with spin–orbit coupling rest on a further run, with no atom moved. All the others leave it out. In our tests on six compounds, our DFT code and VASP differed by 0.01 eV per atom on average in the coupling's effect on the formation energy.", "The hull is built from a list of measured and predicted phases of these elements, in the same method. Most of those were relaxed by a learned potential and then loosely by DFT, which in a few left the potential's cell as it was.", "In our tests the cohesive energies of 22 transition metals missed by 0.4 eV per atom on average, and a compound carries its elements' errors in proportion.", "The states at the Fermi level are averaged over about 0.1 eV.", "A label such as Y1 counts that element's sites, in the structure's order.", "The formation energy is relative to hcp Y (ferromagnetic in r²SCAN, unlike the real metal; the moments lower that metal by about 40 meV per Y atom), fcc Ir and grey Sn.", "Our list of phases has no other structure of this formula, so none was compared.", "r²SCAN puts grey tin, the reference for Sn, about 0.1 eV per atom too far below white tin, the metal (against the real difference in Mehl et al., arXiv:2010.07168). So a metal's formation energy can be about 0.1 eV too high for each Sn atom, as our fit to measured intermetallics also finds, with a wide scatter. That changes its energy above the hull only where elemental Sn is a competing phase."], "structure": {"cell": {"a": 3.861, "b": 4.58, "c": 26.906}, "sites": [["Y", "2a", 0, 0, 0], ["Y", "4j", 0.5, 0, 0.3546], ["Ir", "4i", 0, 0, 0.2565], ["Ir", "4j", 0.5, 0, 0.0958], ["Sn", "4i", 0, 0, 0.4478], ["Sn", "4j", 0.5, 0, 0.1921]], "relaxed_in": "r²SCAN", "before_relaxation": {"source": "a guess, made by putting other elements into a known structure and scaling its cell", "space_group": "Immm", "cell": {"a": 4.301, "b": 4.34, "c": 25.817}, "sites": [["Y", "2a", 0, 0, 0], ["Y", "4j", 0.5, 0, 0.3547], ["Ir", "4i", 0, 0, 0.2496], ["Ir", "4j", 0.5, 0, 0.0979], ["Sn", "4i", 0, 0, 0.4515], ["Sn", "4j", 0.5, 0, 0.1961]]}}, "values": {"formation_energy_eV_per_atom": -0.605, "energy_above_hull_meV_per_atom": 196, "cohesive_energy_eV_per_atom": 5.5, "band_gap_eV": 0.0, "states_at_fermi_level_per_eV_per_atom": 0.52, "unenhanced_sommerfeld_coefficient_mJ_per_K2_per_mol_of_atoms": 1.23, "density_g_per_cm3": 10.54, "volume_Å3_per_atom": 21.63, "magnetic_order": "none", "formation_energy_with_spin_orbit_eV_per_atom": -0.593, "band_gap_with_spin_orbit_eV": 0.0, "states_at_fermi_level_with_spin_orbit_per_eV_per_atom": 0.52, "dimensions_of_bonding": 3, "is_polar": false, "nearest_neighbours_Å": {"Ir–Sn": 2.57, "Y–Sn": 3.16, "Y–Ir": 3.22}, "neighbours": {"Y1": "4 Ir at 3.22 Å, 8 Sn at 3.31 Å and 2 Y at 3.86 Å", "Y2": "6 Sn (2 at 3.16 and 4 at 3.25 Å) and 6 Ir (2 at 3.27 and 4 at 3.28 Å)", "Ir1": "4 Sn (2 at 2.59 and 2 at 2.68 Å), 4 Ir at 3.02 Å and 2 Y at 3.27 Å", "Ir2": "3 Sn (2 at 2.57 and 1 at 2.59 Å) and 6 Y (2 at 3.22 and 4 at 3.28 Å)", "Sn1": "2 Ir at 2.57 Å, 1 Sn at 2.81 Å and 6 Y (2 at 3.16 and 4 at 3.31 Å)", "Sn2": "5 Ir (3 at 2.59 and 2 at 2.68 Å) and 4 Y at 3.25 Å"}, "lowest_mixture_of_other_formulas": [{"formula": "Y2Ir3Sn5", "space_group": "Cmc2_1", "share_of_atoms": 0.455, "formation_energy_eV_per_atom": -0.681, "structure_is_by_analogy": true}, {"formula": "YIrSn", "space_group": "P-62m", "share_of_atoms": 0.409, "formation_energy_eV_per_atom": -0.91, "structure_is_by_analogy": true}, {"formula": "YIr2", "space_group": "Fd-3m", "share_of_atoms": 0.136, "formation_energy_eV_per_atom": -0.872, "structure_is_from": "the Materials Project"}], "energy_above_that_mixture_meV_per_atom": 196}, "notes_on_the_results": {"notes": ["DFT reaches this structure both by itself and after a learned potential has taken the relaxation's first steps. No distortion of lower symmetry was looked for, except any that an order of spins or orbitals brings, so the crystal may be unstable against one.", "No lower state came from starting with parallel or opposed spins."]}, "run_times": {"relaxation_and_ground_state": ["The learned potential PET-MAD, first guess at the structure, which DFT may not use (11 atoms): 12 s on 4 vCPUs (AMD EPYC).", "Our DFT code, r²SCAN single point, 11 runs (11 atoms): from 9 s (144 k-points, light settings) to 26 s (144 k-points, spin-polarised, light settings) on 4 vCPUs (AMD EPYC), summing to 3.7 min.", "Our DFT code, r²SCAN single point, 2 runs (22 atoms, 100 k-points, spin-polarised, light settings): 21 to 22 s each on 16 vCPUs (AMD EPYC).", "Our DFT code, r²SCAN relaxation, 2 runs (11 atoms, 5 steps): 14 s (160 k-points) and 20 s (392 k-points) on 16 vCPUs (AMD EPYC).", "Our DFT code, r²SCAN relaxation, 2 runs (11 atoms, 80 k-points): 8 s (2 steps) and 23 s (11 steps) on 4 vCPUs (AMD EPYC).", "Our DFT code, r²SCAN single point with band energies (11 atoms, 200 k-points, bands at 174 k-points): 15 s on 16 vCPUs (AMD EPYC).", "Our DFT code, r²SCAN single point with density of states (11 atoms, 128 k-points, 1,024-point k-mesh for the density of states): 15 s on 16 vCPUs (AMD EPYC).", "Our DFT code, r²SCAN+SOC single point with density of states (11 atoms, 128 k-points, 1,024-point k-mesh for the density of states): 43 s on 16 vCPUs (AMD EPYC).", "Together these used 58 vCPU-minutes."]}}